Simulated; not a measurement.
{"material": "amorphous SiO₂/largely crystalline HfO₂ with an oxide layer of 75% Yb and 25% Be", "family": "dipole layers between amorphous silica and largely crystalline hafnia", "design": {"dopant": "Be", "codopant": "Yb", "share": 75}, "added_cations_1e14_per_cm2": {"Be": 1.81, "Yb": 5.44}, "method": "Learned potentials made this structure. NEP89 quenched the two films, and PET-MAD relaxed them, and then, with every mass set to 25 u, melted the middle of the stack at 5000 K, held it at 3200 K for 4.5 ps, cooled it to 1400 K in 9 ps and then to 100 K, and relaxed it. r²SCAN in VASP at 420 eV (PAW, Γ point, dipole correction) then relaxed it for up to 12 steps, towards 0.12 eV/Å. Atoms tagged 0 stayed where the potentials put them, and those tagged 2 moved as one body. A threshold shift is the vacuum step of a blank, which is the same stack with a layer of HfO₂, less this stack's. The learned potential is poor for open 4f shells, so it melted Lu in place of Yb, and only the DFT relaxation tells the two apart. There Yb is trivalent, with its 4f electrons held in the core, so their levels are left out of the gap. Our DFT code has no PAW file of Eu, Gd or Yb with 4f in the core, so VASP calculated these cells. The undoped ones are our DFT code's.", "check_against_measurements": "This method missed its check: for six elements, differences between mean shifts were 0.32 V off, where 0.25 was allowed and predicting no change gives 0.44. That supports a large change's direction, and not its size. The other quantities are unchecked. No measured shift was compared for Be. No measured shift was compared for Yb.", "limits": "There is no silicon channel, gate metal or fixed charge, and the layer was put at the interface by hand. The potentials have no explicit long-range electrostatics. PET-MAD's energies favour large dipoles more than r²SCAN's do, so it probably exaggerates differences between layers. The slab's free faces can set its gap. The melt's height is fixed by an assumed volume for each oxide, which the added thickness mostly repeats.", "note": "This is one small glass. Its step scatters from glass to glass by 0.6 to 1.2 V, depending on the layer, so only the mean of many is a prediction. A state's shares are of its weight inside VASP's PAW spheres, and another division would give other shares.", "zero_of_the_shifts": "The blank only adds HfO₂ to HfO₂, which should shift nothing, yet its vacuum step lies 0.26 ± 0.05 V from that of the stack with no layer, for an unknown cause. So the zero of these shifts is unsure by about that much, and those from the blank were mostly more negative than the measured ones.", "threshold_shift_of_all_cells_V": {"mean": -0.31, "standard_error": 0.082, "cells": 125, "mean_from_the_stack_with_no_layer": -0.051}, "r2SCAN": {"vacuum_step_hafnia_less_silica_eV": -1.651, "slab_gap_eV": 4.515, "highest_filled_state_shares": {"O": 0.93, "Si": 0.0, "Hf": 0.04, "Yb": 0.03, "Be": 0.0}, "lowest_empty_state_shares": {"O": 0.14, "Si": 0.0, "Hf": 0.86, "Yb": 0.0, "Be": 0.0}, "threshold_shift_V": 0.033, "largest_force_left_eV_per_angstrom": 0.662, "dopants": {"Be": {"effective_coordination_number": 2.76, "oxygen_bond_angstrom": 1.537, "share_of_its_oxygens_on_Si": 0.8, "share_of_its_oxygens_on_Hf": 0.2}, "Yb": {"effective_coordination_number": 4.68, "oxygen_bond_angstrom": 2.185, "share_of_its_oxygens_on_Si": 0.45, "share_of_its_oxygens_on_Hf": 0.55}}, "Si_O_Si_bridges": 42, "oxygens_on_one_Si": 12, "O_O_bonds": 0}, "structure_from_the_learned_potentials": {"cell_angstrom": [10.5, 10.5, 29.0], "elements": "O O O O Si O Si O O O O O Si O O Si Si Si O Si Si O O O Si O Si O O Si O O O Si O O O O O Si Si O O Si O O O O O Si Si O O O O O O Si Si O Si O O O Si Si O O Si O O Si O O Hf Hf O O O O O O O O O Hf Hf O Hf O Hf Hf Hf Hf O O Hf O Hf O O O O O O O O Hf Hf O Hf Hf Hf O O O Hf O O O O O O Hf O Hf O O O O O O Hf Hf O O O Hf O O O O Hf Hf O Yb O Be O O Be Yb O O Yb O O Yb O O O Yb Yb", "tags": "1011000011011110101110010000111011011111000100010111010000001110010100101121121211222112121112222122121112122222112222212112111112122121111222121111111111111111111", "positions_angstrom": [[4.081, 8.2, 10.588], [8.443, 6.073, 7.942], [7.079, 7.299, 11.709], [8.917, 1.096, 15.355], [9.724, 2.888, 8.424], [2.887, 0.908, 8.128], [4.263, 3.494, 7.096], [10.034, 6.24, 5.932], [0.528, 9.206, 10.34], [1.716, 1.596, 12.916], [4.219, 4.968, 6.429], [9.735, 6.564, 10.366], [3.55, 1.798, 9.321], [5.497, 6.122, 9.967], [0.997, 6.605, 12.282], [7.697, 0.242, 5.953], [2.65, 2.624, 12.054], [8.454, 5.959, 6.309], [7.084, 1.592, 11.426], [2.278, 5.607, 12.163], [6.583, 5.877, 11.151], [3.634, 6.554, 8.291], [2.22, 6.694, 6.126], [0.794, 10.034, 14.201], [1.938, 1.7, 7.042], [7.77, 4.581, 5.719], [6.352, 8.117, 6.213], [4.83, 7.526, 6.069], [7.717, 5.024, 10.289], [6.009, 0.496, 10.76], [9.157, 2.946, 12.302], [3.028, 2.708, 6.34], [8.888, 8.771, 9.026], [8.954, 5.538, 9.389], [8.655, 2.882, 7.236], [9.208, 1.979, 9.737], [5.122, 7.086, 17.753], [6.011, 4.967, 12.317], [2.551, 2.013, 10.542], [8.836, 1.72, 11.303], [7.491, 9.409, 8.596], [9.236, 10.458, 5.51], [0.541, 7.594, 8.027], [2.103, 0.11, 13.389], [6.641, 9.567, 5.481], [3.904, 3.24, 8.688], [10.012, 4.357, 9.058], [6.832, 9.877, 9.991], [6.643, 8.289, 7.796], [4.02, 6.704, 9.861], [9.291, 4.059, 13.564], [5.163, 10.276, 11.979], [7.672, 0.173, 7.587], [9.413, 8.25, 12.381], [0.144, 10.117, 7.795], [0.609, 8.67, 5.626], [5.844, 3.1, 6.925], [0.024, 8.908, 8.875], [0.727, 7.261, 6.427], [7.322, 1.73, 5.401], [9.938, 6.697, 11.969], [1.866, 4.037, 12.128], [2.948, 5.873, 10.712], [1.306, 0.767, 5.87], [0.179, 10.134, 6.164], [4.057, 8.955, 12.007], [0.671, 2.4, 7.842], [9.202, 5.543, 12.838], [3.73, 6.478, 6.693], [7.495, 7.1, 5.667], [4.965, 1.156, 9.768], [7.357, 3.101, 6.308], [7.881, 6.944, 17.877], [4.984, 1.884, 19.95], [7.42, 7.078, 23.171], [0.885, 3.357, 19.488], [3.028, 8.526, 16.367], [8.568, 1.828, 23.599], [7.412, 1.762, 19.009], [8.894, 3.579, 21.786], [2.378, 1.998, 16.553], [5.105, 0.205, 17.832], [3.318, 5.324, 23.596], [0.92, 3.575, 21.593], [0.881, 8.827, 23.551], [3.681, 8.647, 18.338], [9.163, 8.662, 17.858], [8.569, 8.826, 23.599], [6.497, 3.528, 19.345], [6.169, 3.58, 21.586], [3.992, 5.259, 18.02], [6.31, 0.193, 19.413], [1.02, 7.196, 19.553], [7.42, 3.578, 23.172], [3.324, 8.832, 23.595], [6.128, 8.829, 23.54], [4.76, 8.83, 22.065], [10.467, 5.3, 19.934], [10.012, 8.828, 22.076], [3.323, 1.828, 23.595], [0.003, 3.924, 17.703], [3.639, 3.578, 21.778], [0.15, 10.143, 17.692], [2.216, 8.841, 19.798], [2.577, 3.908, 18.475], [3.644, 7.079, 21.786], [7.698, 3.991, 17.607], [4.759, 1.83, 22.065], [7.423, 0.077, 23.172], [0.879, 1.83, 23.553], [10.011, 1.829, 22.078], [2.173, 3.577, 23.176], [1.057, 0.061, 19.477], [2.704, 10.482, 18.142], [8.892, 7.081, 21.78], [6.123, 5.329, 23.543], [2.173, 7.078, 23.176], [6.17, 7.077, 21.584], [0.922, 7.081, 21.592], [7.656, 5.291, 19.804], [3.643, 0.081, 21.779], [2.223, 1.787, 19.675], [3.284, 0.147, 14.505], [2.178, 0.078, 23.177], [4.541, 8.354, 13.435], [6.457, 7.086, 19.353], [5.075, 8.744, 19.892], [10.243, 1.76, 19.937], [5.104, 5.363, 19.818], [0.875, 5.332, 23.544], [5.087, 3.447, 17.83], [8.566, 5.331, 23.595], [4.757, 5.328, 22.067], [3.656, 1.871, 18.233], [6.127, 1.831, 23.539], [7.52, 9.107, 19.029], [3.175, 5.293, 16.169], [9.014, 5.324, 18.297], [10.177, 8.803, 19.904], [8.896, 0.078, 21.786], [0.922, 0.077, 21.596], [6.171, 0.077, 21.586], [9.186, 9.996, 14.383], [10.007, 5.331, 22.071], [4.17, 2.61, 12.548], [1.476, 3.863, 16.125], [9.036, 8.81, 15.894], [7.733, 8.308, 12.564], [6.055, 1.749, 14.752], [2.596, 9.644, 12.183], [9.998, 9.465, 11.413], [5.432, 10.334, 14.255], [10.386, 7.004, 17.901], [2.734, 6.729, 18.672], [6.153, 3.072, 12.991], [9.378, 0.312, 11.903], [3.135, 5.946, 13.446], [7.579, 2.521, 16.024], [7.366, 9.414, 13.606], [0.039, 3.94, 14.562], [7.874, 3.792, 14.348], [3.772, 7.008, 15.029], [1.821, 10.391, 16.215]]}, "structure_after_r2SCAN": {"cell_angstrom": [10.5, 10.5, 29.0], "elements": "O O O O Si O Si O O O O O Si O O Si Si Si O Si Si O O O Si O Si O O Si O O O Si O O O O O Si Si O O Si O O O O O Si Si O O O O O O Si Si O Si O O O Si Si O O Si O O Si O O Hf Hf O O O O O O O O O Hf Hf O Hf O Hf Hf Hf Hf O O Hf O Hf O O O O O O O O Hf Hf O Hf Hf Hf O O O Hf O O O O O O Hf O Hf O O O O O O Hf Hf O O O Hf O O O O Hf Hf O Yb O Be O O Be Yb O O Yb O O Yb O O O Yb Yb", "tags": "1011000011011110101110010000111011011111000100010111010000001110010100101121121211222112121112222122121112122222112222212112111112122121111222121111111111111111111", "positions_angstrom": [[4.266, 8.298, 10.364], [8.443, 6.073, 7.942], [7.059, 7.33, 11.555], [9.036, 0.76, 15.181], [9.724, 2.888, 8.424], [2.887, 0.908, 8.128], [4.263, 3.494, 7.096], [10.034, 6.24, 5.932], [0.565, 9.167, 10.331], [1.928, 1.73, 12.936], [4.219, 4.968, 6.429], [9.668, 6.494, 10.401], [3.578, 1.784, 9.298], [5.217, 5.852, 10.286], [0.85, 6.599, 12.44], [7.697, 0.242, 5.953], [2.666, 2.764, 11.884], [8.454, 5.959, 6.309], [7.145, 1.652, 11.37], [2.113, 5.678, 12.018], [6.507, 5.86, 11.273], [3.634, 6.554, 8.291], [2.22, 6.694, 6.126], [1.018, 9.985, 13.891], [1.938, 1.7, 7.042], [7.77, 4.581, 5.719], [6.352, 8.117, 6.213], [4.83, 7.526, 6.069], [7.595, 4.993, 10.323], [6.065, 0.544, 10.743], [9.292, 2.918, 12.184], [3.028, 2.708, 6.34], [8.89, 8.768, 9.046], [8.879, 5.49, 9.41], [8.655, 2.882, 7.236], [9.223, 1.931, 9.682], [5.749, 6.455, 17.205], [6.067, 5.193, 12.707], [2.528, 1.965, 10.484], [8.877, 1.693, 11.246], [7.491, 9.409, 8.596], [9.236, 10.458, 5.51], [0.541, 7.594, 8.027], [2.288, 0.162, 13.112], [6.641, 9.567, 5.481], [3.904, 3.24, 8.688], [10.012, 4.357, 9.058], [6.884, 9.921, 9.98], [6.643, 8.289, 7.796], [3.947, 6.762, 9.855], [9.332, 3.941, 13.507], [5.297, 10.316, 11.956], [7.672, 0.173, 7.587], [9.367, 8.229, 12.296], [0.144, 10.117, 7.795], [0.609, 8.67, 5.626], [5.844, 3.1, 6.925], [0.024, 8.908, 8.875], [0.727, 7.261, 6.427], [7.322, 1.73, 5.401], [9.823, 6.632, 12.002], [1.767, 4.098, 11.838], [2.594, 6.256, 10.585], [1.306, 0.767, 5.87], [0.179, 10.134, 6.164], [4.228, 9.029, 11.812], [0.671, 2.4, 7.842], [9.09, 5.463, 12.857], [3.73, 6.478, 6.693], [7.495, 7.1, 5.667], [5.011, 1.199, 9.751], [7.357, 3.101, 6.308], [8.49, 6.414, 17.343], [5.524, 1.228, 19.326], [8.02, 6.474, 22.549], [1.484, 2.76, 18.876], [3.949, 8.076, 15.747], [9.168, 1.224, 22.977], [7.94, 1.284, 18.352], [9.494, 2.975, 21.164], [2.713, 1.452, 16.183], [5.928, -0.075, 16.868], [3.917, 4.72, 22.974], [1.52, 2.971, 20.971], [1.481, 8.223, 22.929], [4.26, 7.921, 17.738], [9.73, 8.116, 17.357], [9.169, 8.222, 22.977], [7.112, 3.065, 18.829], [6.768, 2.976, 20.964], [4.618, 4.653, 17.352], [6.856, -0.3, 18.689], [1.597, 6.589, 18.937], [8.02, 2.974, 22.55], [3.923, 8.228, 22.973], [6.727, 8.225, 22.918], [5.359, 8.226, 21.444], [11.063, 4.716, 19.339], [10.611, 8.224, 21.455], [3.922, 1.224, 22.973], [0.626, 3.407, 17.146], [4.239, 2.974, 21.156], [0.791, 9.532, 17.204], [2.798, 8.199, 19.166], [3.224, 3.347, 17.947], [4.244, 6.475, 21.164], [8.216, 3.572, 17.133], [5.359, 1.226, 21.443], [8.023, -0.527, 22.55], [1.478, 1.226, 22.932], [10.611, 1.225, 21.456], [2.773, 2.973, 22.554], [1.74, -0.518, 18.917], [3.478, 9.892, 17.606], [9.492, 6.477, 21.158], [6.722, 4.725, 22.921], [2.773, 6.474, 22.554], [6.77, 6.473, 20.962], [1.522, 6.477, 20.97], [8.289, 4.784, 19.285], [4.242, -0.523, 21.157], [2.826, 1.214, 19.12], [3.532, 0.031, 14.136], [2.777, -0.526, 22.555], [4.721, 8.19, 13.096], [7.079, 6.534, 18.773], [5.655, 8.216, 19.224], [10.858, 1.153, 19.331], [5.708, 4.748, 19.222], [1.475, 4.728, 22.922], [5.729, 2.857, 17.24], [9.165, 4.727, 22.973], [5.356, 4.724, 21.446], [4.191, 1.378, 17.625], [6.727, 1.227, 22.917], [8.073, 8.594, 18.458], [4.01, 4.585, 15.487], [9.636, 4.789, 17.711], [10.769, 8.178, 19.332], [9.495, -0.526, 21.164], [1.521, -0.527, 20.974], [6.77, -0.527, 20.964], [9.383, 9.771, 14.115], [10.607, 4.727, 21.449], [4.194, 2.944, 12.284], [1.968, 3.36, 15.455], [9.508, 8.406, 15.461], [7.702, 8.286, 12.473], [6.023, 1.536, 14.453], [2.768, 9.758, 11.872], [9.978, 9.41, 11.315], [5.594, 9.978, 14.504], [10.978, 6.455, 17.292], [3.273, 6.101, 17.95], [6.17, 3.015, 12.988], [9.388, 0.258, 11.836], [3.118, 5.82, 13.214], [7.57, 1.991, 15.862], [7.436, 9.259, 13.608], [0.184, 3.849, 14.366], [7.955, 3.519, 14.276], [4.664, 6.415, 14.279], [2.381, 9.739, 15.746]]}, "run_times": ["melt and quench of 2 cells with the learned potential PET-MAD, 64 runs (163 atoms): 3,358 to 9,322 s each on 4 vCPUs (AMD EPYC).", "r²SCAN relaxation in VASP, 128 runs (163 atoms): 1,114 to 22,033 s each on 16 vCPUs (AMD EPYC, Intel Xeon).", "HSE06 single point in VASP, 4 runs (163 atoms): 1,211 to 2,397 s each on 16 vCPUs (AMD EPYC, Intel Xeon)."]}